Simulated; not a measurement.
{"formula": "NaCm2F8", "space_group": "C2/m", "property": "relaxed structure and formation energy", "method": {"name": "r²SCAN", "program": "dft", "known_error": "On compounds of Pa to Cm in our tests, with or without rVV10, it missed over 50 measured formation enthalpies by 0.07 to 0.08 eV per atom and 147 volumes by 2.2% on average."}, "notes": ["DFT took every step of the relaxation. No distortion of lower symmetry was looked for, except any that an order of spins or orbitals brings, so the crystal may be unstable against one.", "The values with spin–orbit coupling rest on a further run, with no atom moved and the spins started along c. All the others leave it out. With Pa to Cm we haven't tested the coupling's effect on the formation energy against measurement, and it can differ much between functionals and between programs.", "The hull is built from a list of measured and predicted phases of these elements, in the same method. Most of those were relaxed by a learned potential and then loosely by DFT, which in a few left the potential's cell as it was.", "In our tests the cohesive energies of Th to Cm missed by up to 1 eV per atom.", "The density takes Cm's mass number as 247.", "The states at the Fermi level are averaged over about 0.1 eV.", "A label such as F1 counts that element's sites, in the structure's order.", "The formation energy is relative to bcc Na, antiferromagnetic distorted double hcp Cm and F₂ molecules.", "Our list of phases has no other structure of this formula, so none was compared.", "Nearly all the compounds of Cm from which the hull is built are copies of like elements' compounds, so a missing competing phase is likelier than usual.", "A partly filled 5f shell has several states in r²SCAN, and a calculation can end in one that is up to 0.1 eV per atom above the lowest, with another gap and another ranking of the magnetic orders.", "The moments on curium are the spins alone, without the orbital moment, which opposes the spin and is usually as large or larger. The real moments on curium, and their order, may be quite different, or they may vanish.", "Curium has no stable isotope, so this crystal is radioactive.", "r²SCAN can choose the wrong magnetic order in a metal."], "caution": "Some of these results are doubtful; see the notes after them.", "structure": {"cell": {"a": 10.864, "b": 7.288, "c": 4.069, "beta": 109.58}, "sites": [["Na", "2a", 0, 0, 0], ["Cm", "4i", 0.3175, 0, 0.5793], ["F", "4i", 0.2102, 0, 0.9779], ["F", "4i", 0.4408, 0, 0.1942], ["F", "8j", 0.1303, 0.1974, 0.3965]], "relaxed_in": "r²SCAN", "before_relaxation": {"source": "a guess, made by putting other elements into another crystal's structure, with its cell estimated from like compounds, by learned potentials and a fit to DFT's volumes", "space_group": "C2/m", "cell": {"a": 10.962, "b": 7.257, "c": 4.058, "beta": 109.7}, "sites": [["Na", "2a", 0, 0, 0], ["Cm", "4i", 0.3207, 0, 0.5848], ["F", "4i", 0.2101, 0, 0.9804], ["F", "4i", 0.4415, 0, 0.1951], ["F", "8j", 0.1303, 0.1983, 0.3984]]}}, "values": {"formation_energy_eV_per_atom": -3.687, "energy_above_hull_meV_per_atom": 0, "cohesive_energy_eV_per_atom": 5.11, "band_gap_eV": 0.0, "states_at_fermi_level_per_eV_per_atom": 0.25, "unenhanced_sommerfeld_coefficient_mJ_per_K2_per_mol_of_atoms": 0.59, "density_g_per_cm3": 7.32, "volume_Å3_per_atom": 13.8, "magnetic_order": "ferromagnetic", "kind_of_order_is_decided_in_this_method": false, "net_moment_μB_per_formula_unit": 13.0, "formation_energy_with_spin_orbit_eV_per_atom": -3.699, "band_gap_with_spin_orbit_eV": 0.0, "states_at_fermi_level_with_spin_orbit_per_eV_per_atom": 0.66, "dimensions_of_bonding": 3, "is_polar": false, "nearest_neighbours_Å": {"Cm–F": 2.27, "Na–F": 2.27, "F–F": 2.35}, "neighbours": {"Na": "6 F (4 at 2.27 and 2 at 2.32 Å)", "Cm": "9 F at 2.27 to 2.47 Å", "F1": "2 Cm at 2.29 and 2.33 Å and 1 Na at 2.32 Å", "F2": "3 F (1 at 2.35, 1 at 2.36 and 1 at 2.39 Å) and 3 Cm (1 at 2.38, 1 at 2.41 and 1 at 2.47 Å)", "F3": "1 Na at 2.27 Å and 2 Cm at 2.27 and 2.40 Å"}, "shortest_distances_of_other_pairs_Å": {"Na–Cm": 3.47, "Cm–Cm": 3.9}, "lowest_mixture_of_other_formulas": [{"formula": "Na2CmF6", "space_group": "P-3", "share_of_atoms": 0.409, "formation_energy_eV_per_atom": -3.296, "structure_is_by_analogy": true}, {"formula": "CmF3", "space_group": "Pnma", "share_of_atoms": 0.303, "formation_energy_eV_per_atom": -4.27, "structure_is_by_analogy": true}, {"formula": "Cm4F15", "space_group": "R-3c", "share_of_atoms": 0.288, "formation_energy_eV_per_atom": -3.625, "structure_is_by_analogy": true}], "energy_above_that_mixture_meV_per_atom": -1}, "notes_on_the_results": {"notes": ["Through its 6 F, Na shares faces with 2 Cm, and corners with 6 Cm. Through its 9 F, Cm shares a face with 1 Na, edges with 6 Cm, and corners with 3 Na.", "The relaxed crystal is itself among the listed phases, one built by analogy with a form of NaPu₂F₈.", "The magnetic order is undecided, since the lowest states are too close to rank with confidence.", "Its Fermi level lies about 0.4 eV below a gap of about 3.4 eV, with 1 hole between them for every 11 atoms. r²SCAN puts the filled 5f levels of curium too high and the empty ones too low, which can close a gap, and then makes its magnetic order unreliable. Such salts are usually insulators, so the real crystal may well have a gap.", "Spin–orbit coupling's change in the states at the Fermi level is so large that it may come from a sharp peak in the density of states, and is then unreliable."]}, "run_times": {"relaxation_and_ground_state": ["r²SCAN single point, 6 runs (11 atoms, spin-polarised): from 30 s (60 k-points) to 2.0 min (135 k-points, light settings) on 4 vCPUs (Intel Xeon), summing to 6.8 min.", "r²SCAN single point, 14 runs (spin-polarised): from 10 s (22 atoms, 72 k-points, light settings) to 89 s (22 atoms, 300 k-points) on 16 vCPUs, summing to 8.0 min.", "r²SCAN relaxation (11 atoms, 288 k-points, spin-polarised, 8 steps): 2.1 min on 16 vCPUs (Intel Xeon).", "r²SCAN single point with band energies, 2 runs (11 atoms, 600 k-points, spin-polarised): 67 s (bands at 407 k-points) and 80 s (bands at 24 k-points) on 16 vCPUs (Intel Xeon).", "r²SCAN single point with density of states (11 atoms, 135 k-points, 1,080-point k-mesh for the density of states, spin-polarised): 28 s on 16 vCPUs (Intel Xeon).", "r²SCAN+SOC single point with density of states (11 atoms, 135 k-points, 1,080-point k-mesh for the density of states): 3.5 min on 16 vCPUs (Intel Xeon).", "Together these used 4.9 vCPU-hours."]}}